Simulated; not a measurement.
{"material": "amorphous Al₀.₅Hf₀.₅O₁.₅N₀.₁₇ on Si", "family": "amorphous insulators on silicon, germanium and other cubic channels", "design": {"channel": "Si", "host": "Hf", "guest": "Al", "share": 0.5, "nitrogen": 0.1}, "what": "one cell of amorphous Al₀.₅Hf₀.₅O₁.₅N₀.₁₇", "formula": "Al21Hf21N7O63", "method": "Quenched from the melt with the learned potential PET-MAD, which also gave the vibrations, and relaxed with its cell in r²SCAN (our DFT code). The gap with vibrations is from one snapshot, so its difference from the gap at rest is noisy. A gap is at Γ. It passes over one filled level for every 20 anions, and up to as many empty ones that are spread over fewer than ten atoms. The optical permittivity is from r²SCAN in VASP.", "check_against_measurements": {"summary": "This method failed its check, against internal photoemission from one group on 12 channels and photoemission from seven groups on silicon. Between channels, a change in the insulator's conduction edge over the channel's valence edge was 0.68 eV off (root mean square), where 0.5 was allowed and predicting no change gives 0.70. A change of insulator was 0.69 eV off for electrons, against 0.64, and 0.87 for holes, against 0.92. Without silica, both were about twice as far off as predicting no change. Against internal photoemission, the conduction edges of insulators other than silica lay 0.5 eV too low on silicon, on average, and 0.5 eV too high on germanium. Barriers for holes were 0.7 eV too high on average, and Al₂O₃'s and HfO₂'s on silicon 0.9 to 2.3 eV too high. Nine of the alloy channels weren't compared, SiGe among them. The channel's gap, which the barrier for electrons subtracts, is unchecked, as are the density, the permittivity and the bonds.", "properties": {}}, "caveats": ["By our own rule, a cell is partly crystallised if its cations' strongest Bragg peak is over half a perfect crystal's. Glassy ones have 0.15 to 0.4 of it, and some lie between.", "The hybrid's gaps of these glasses can miss those of real films by about 2 eV either way. Silica's is 9.9 eV against a measured 8.9 (Afanas'ev and Stesmans, 2000)."], "quench_ps": 14.7, "partly_crystallised": false, "density_g_cm3": 6.573, "optical_permittivity_zz": 3.699, "gap_ev": {"r2scan": 4.208, "hse06": 5.229, "dielectric_dependent_pbe0": 6.172, "dielectric_dependent_pbe0_with_vibrations": 5.802}, "cations": {"Al": {"anions_around": 4.333, "median_bond_angstrom": 1.804}, "Hf": {"anions_around": 6.238, "median_bond_angstrom": 2.119}}, "largest_force_left_ev_angstrom": 0.02, "structure_from_learned_potential": {"lattice_angstrom": [[11.109, 0.0, 0.0], [0.0, 11.109, 0.0], [0.0, 0.0, 11.109]], "sites_fractional": [["Al", 0.5968, 0.2913, 0.1618], ["O", 0.1353, 0.6689, 0.8743], ["Hf", 0.0115, 0.5539, 0.9412], ["O", 0.728, 0.0821, 0.6292], ["Hf", 0.0318, 0.3211, 0.3842], ["Al", 0.5627, 0.2504, 0.4264], ["Al", 0.4999, 0.1788, 0.917], ["O", 0.575, 0.7399, 0.982], ["O", 0.4843, 0.6517, 0.6576], ["N", 0.1874, 0.3137, 0.554], ["O", 0.5393, 0.3401, 0.301], ["Hf", 0.2787, 0.1288, 0.4204], ["Hf", 0.5269, 0.0692, 0.5892], ["O", 0.7414, 0.9396, 0.8006], ["O", 0.9849, 0.6071, 0.5622], ["O", 0.44, 0.3931, 0.6811], ["O", 0.3639, 0.9887, 0.5897], ["Hf", 0.2078, 0.2864, 0.0378], ["O", 0.1029, 0.6157, 0.1077], ["Al", 0.4855, 0.4853, 0.336], ["O", 0.2866, 0.8674, 0.1568], ["O", 0.0562, 0.2751, 0.7351], ["Al", 0.1497, 0.176, 0.6527], ["Al", 0.2176, 0.9226, 0.5709], ["O", 0.4102, 0.4628, 0.4711], ["O", 0.7693, 0.8641, 0.008], ["O", 0.5606, 0.3328, 0.8798], ["O", 0.3419, 0.2774, 0.9178], ["O", 0.4296, 0.5528, 0.2128], ["O", 0.2139, 0.0901, 0.7684], ["Hf", 0.8868, 0.8562, 0.2943], ["Hf", 0.9455, 0.2537, 0.8713], ["O", 0.4791, 0.123, 0.7535], ["O", 0.8856, 0.7012, 0.8835], ["O", 0.2383, 0.8345, 0.6955], ["Al", 0.8582, 0.5234, 0.5135], ["Al", 0.809, 0.2561, 0.5713], ["O", 0.8677, 0.7275, 0.1711], ["Hf", 0.1934, 0.7774, 0.0235], ["O", 0.0174, 0.9944, 0.2652], ["N", 0.6201, 0.0996, 0.4022], ["O", 0.9944, 0.1865, 0.0707], ["Hf", 0.8013, 0.9021, 0.6171], ["Al", 0.6977, 0.6462, 0.3321], ["O", 0.5933, 0.8934, 0.5448], ["O", 0.646, 0.6555, 0.1841], ["Al", 0.4188, 0.3946, 0.8384], ["Al", 0.3124, 0.8295, 0.3175], ["Hf", 0.4791, 0.7183, 0.1374], ["Hf", 0.135, 0.6553, 0.4519], ["O", 0.4683, 0.7826, 0.3149], ["Al", 0.0676, 0.0481, 0.1198], ["N", 0.8929, 0.178, 0.4206], ["O", 0.8177, 0.3243, 0.9788], ["Hf", 0.3891, 0.0349, 0.1398], ["Hf", 0.0647, 0.4427, 0.6437], ["Al", 0.6824, 0.4094, 0.9472], ["O", 0.2497, 0.6665, 0.3037], ["Al", 0.7656, 0.1256, 0.3251], ["O", 0.2445, 0.4068, 0.1515], ["O", 0.633, 0.4229, 0.0921], ["O", 0.1528, 0.2059, 0.3192], ["O", 0.3507, 0.5314, 0.8543], ["O", 0.8106, 0.2532, 0.7418], ["N", 0.9283, 0.3777, 0.5385], ["O", 0.9079, 0.9268, 0.4685], ["O", 0.9427, 0.4982, 0.7806], ["O", 0.88, 0.5388, 0.0637], ["N", 0.3754, 0.0071, 0.3231], ["O", 0.0877, 0.4997, 0.3622], ["O", 0.7291, 0.7432, 0.6805], ["O", 0.8257, 0.5586, 0.3618], ["O", 0.4317, 0.0224, 0.9513], ["O", 0.6487, 0.1077, 0.9184], ["Hf", 0.9641, 0.5733, 0.2303], ["O", 0.2179, 0.8255, 0.4491], ["O", 0.7259, 0.794, 0.3765], ["Hf", 0.5625, 0.5004, 0.5901], ["Hf", 0.6039, 0.9218, 0.9372], ["O", 0.6619, 0.3227, 0.5298], ["O", 0.5399, 0.9192, 0.1391], ["O", 0.5959, 0.566, 0.4194], ["Hf", 0.5913, 0.9263, 0.3331], ["O", 0.7439, 0.2257, 0.2002], ["O", 0.9476, 0.8842, 0.7126], ["O", 0.9018, 0.0816, 0.8698], ["O", 0.9493, 0.3781, 0.2279], ["O", 0.7599, 0.9824, 0.2538], ["O", 0.4912, 0.1894, 0.0978], ["O", 0.3234, 0.6575, 0.062], ["Al", 0.5718, 0.7829, 0.6629], ["Al", 0.7507, 0.1066, 0.793], ["O", 0.3067, 0.8258, 0.9004], ["O", 0.7429, 0.5302, 0.6263], ["Hf", 0.345, 0.9732, 0.7896], ["N", 0.1335, 0.0584, 0.5275], ["Al", 0.002, 0.0513, 0.4245], ["O", 0.7105, 0.5511, 0.8805], ["Al", 0.268, 0.5617, 0.1791], ["Al", 0.8038, 0.608, 0.7604], ["Hf", 0.2864, 0.6676, 0.7648], ["Al", 0.3471, 0.3476, 0.5586], ["N", 0.4233, 0.2114, 0.5026], ["O", 0.5143, 0.8755, 0.7775], ["O", 0.2038, 0.5809, 0.6245], ["O", 0.2183, 0.1077, 0.0954], ["Al", 0.8723, 0.2857, 0.1257], ["O", 0.0093, 0.7244, 0.3428], ["O", 0.0506, 0.9158, 0.0194], ["Hf", 0.909, 0.8949, 0.8864], ["Hf", 0.7497, 0.6796, 0.0296], ["O", 0.0761, 0.3797, 0.9518]]}, "structure_after_r2scan": {"lattice_angstrom": [[10.913, 0.1, 0.052], [0.1, 11.182, 0.153], [0.052, 0.153, 11.226]], "sites_fractional": [["Al", 0.5894, 0.2904, 0.1613], ["O", 0.1471, 0.6754, 0.8784], ["Hf", 0.0195, 0.5575, 0.9403], ["O", 0.7418, 0.0893, 0.6282], ["Hf", 0.0353, 0.3166, 0.386], ["Al", 0.5632, 0.25, 0.4254], ["Al", 0.5054, 0.1804, 0.9175], ["O", 0.5794, 0.7408, 0.984], ["O", 0.4839, 0.6501, 0.6593], ["N", 0.1796, 0.3105, 0.5481], ["O", 0.5355, 0.34, 0.3006], ["Hf", 0.2869, 0.1201, 0.4204], ["Hf", 0.5348, 0.0681, 0.5878], ["O", 0.7408, 0.9438, 0.799], ["O", 0.9802, 0.6025, 0.5588], ["O", 0.4286, 0.3927, 0.6784], ["O", 0.3703, 0.9881, 0.5833], ["Hf", 0.2097, 0.2893, 0.0399], ["O", 0.1063, 0.6122, 0.1093], ["Al", 0.4811, 0.484, 0.3347], ["O", 0.2703, 0.872, 0.1704], ["O", 0.054, 0.2721, 0.7347], ["Al", 0.1429, 0.1726, 0.6452], ["Al", 0.2253, 0.9154, 0.5761], ["O", 0.4034, 0.4609, 0.4688], ["O", 0.7725, 0.864, 0.0064], ["O", 0.5631, 0.3329, 0.8717], ["O", 0.3433, 0.2739, 0.9165], ["O", 0.4293, 0.5534, 0.2102], ["O", 0.2159, 0.0919, 0.7576], ["Hf", 0.8844, 0.8558, 0.2902], ["Hf", 0.943, 0.2543, 0.8735], ["O", 0.4913, 0.1195, 0.7514], ["O", 0.8932, 0.7012, 0.8874], ["O", 0.2597, 0.8305, 0.7045], ["Al", 0.8523, 0.5214, 0.5126], ["Al", 0.8067, 0.2507, 0.5731], ["O", 0.8705, 0.7278, 0.1696], ["Hf", 0.1857, 0.7869, 0.0302], ["O", 0.0169, 0.9952, 0.2667], ["N", 0.6237, 0.0986, 0.4058], ["O", 0.9885, 0.1891, 0.071], ["Hf", 0.8041, 0.9029, 0.6198], ["Al", 0.6922, 0.6483, 0.3317], ["O", 0.6061, 0.8933, 0.5647], ["O", 0.6511, 0.6462, 0.1827], ["Al", 0.4163, 0.3918, 0.8352], ["Al", 0.3098, 0.8189, 0.3196], ["Hf", 0.4847, 0.7174, 0.1379], ["Hf", 0.1324, 0.6496, 0.4484], ["O", 0.4704, 0.7813, 0.3126], ["Al", 0.0608, 0.05, 0.1204], ["N", 0.8962, 0.1767, 0.4205], ["O", 0.8166, 0.3306, 0.9798], ["Hf", 0.3797, 0.0297, 0.1326], ["Hf", 0.0581, 0.4361, 0.6411], ["Al", 0.6779, 0.412, 0.9452], ["O", 0.2489, 0.6635, 0.3018], ["Al", 0.7689, 0.1269, 0.3246], ["O", 0.2482, 0.4113, 0.1448], ["O", 0.6184, 0.4199, 0.085], ["O", 0.1627, 0.2053, 0.3188], ["O", 0.3518, 0.5291, 0.8583], ["O", 0.8073, 0.2573, 0.7454], ["N", 0.9224, 0.3746, 0.5378], ["O", 0.9032, 0.9222, 0.4652], ["O", 0.945, 0.5009, 0.7821], ["O", 0.8856, 0.5371, 0.0647], ["N", 0.3885, 0.0082, 0.317], ["O", 0.0878, 0.4965, 0.3632], ["O", 0.7364, 0.7414, 0.691], ["O", 0.8233, 0.561, 0.3626], ["O", 0.4393, 0.0303, 0.9502], ["O", 0.6559, 0.1095, 0.9226], ["Hf", 0.9638, 0.5707, 0.2304], ["O", 0.2243, 0.8161, 0.4578], ["O", 0.7182, 0.7964, 0.3654], ["Hf", 0.5577, 0.4961, 0.5864], ["Hf", 0.6062, 0.9236, 0.9381], ["O", 0.6568, 0.3226, 0.5302], ["O", 0.5396, 0.916, 0.1338], ["O", 0.5901, 0.5644, 0.4177], ["Hf", 0.5863, 0.9345, 0.3198], ["O", 0.742, 0.2313, 0.2025], ["O", 0.9537, 0.8842, 0.7139], ["O", 0.9061, 0.0819, 0.8668], ["O", 0.9509, 0.3773, 0.2294], ["O", 0.7594, 0.9894, 0.2478], ["O", 0.486, 0.1871, 0.1008], ["O", 0.3272, 0.672, 0.0595], ["Al", 0.575, 0.7786, 0.6759], ["Al", 0.7525, 0.1093, 0.7929], ["O", 0.2758, 0.8834, 0.9253], ["O", 0.7368, 0.5313, 0.6271], ["Hf", 0.349, 0.9797, 0.7924], ["N", 0.1337, 0.05, 0.5271], ["Al", 0.0018, 0.0446, 0.4241], ["O", 0.7119, 0.5536, 0.8825], ["Al", 0.268, 0.5659, 0.1716], ["Al", 0.8055, 0.6048, 0.7609], ["Hf", 0.2881, 0.6545, 0.7515], ["Al", 0.3411, 0.3437, 0.5556], ["N", 0.4223, 0.2102, 0.5024], ["O", 0.5104, 0.8649, 0.7899], ["O", 0.2018, 0.5728, 0.6241], ["O", 0.2121, 0.1091, 0.0933], ["Al", 0.8704, 0.293, 0.1265], ["O", 0.0088, 0.7242, 0.3419], ["O", 0.0371, 0.9197, 0.0291], ["Hf", 0.9116, 0.8976, 0.8861], ["Hf", 0.7556, 0.6797, 0.0284], ["O", 0.0797, 0.3796, 0.9473]]}, "run_times": ["r²SCAN and HSE06 on the channel's crystal in our DFT code (8 atoms): 26 s on 16 vCPUs (Intel Xeon).", "melt, quench and vibrations of the glass with PET-MAD, 6 runs (112 atoms): 1,191 to 1,265 s each on 4 vCPUs (Intel Xeon).", "r²SCAN relaxation of the glass in our DFT code, 6 runs (112 atoms): 150 to 450 s each on 16 vCPUs (AMD EPYC).", "levels of the glass in our DFT code, once with HSE06 and twice with dielectric-dependent PBE0, 6 runs (112 atoms): 351 to 1,227 s each on 16 vCPUs (AMD EPYC, Intel Xeon).", "melt and quench of the insulator on the channel with PET-MAD, 10 runs (226 atoms): 551 to 1,450 s each on 16 vCPUs (AMD EPYC, Intel Xeon).", "r²SCAN relaxation of the stack in our DFT code, 10 runs (226 atoms): 124 to 373 s each on 16 vCPUs (AMD EPYC, Intel Xeon)."]}